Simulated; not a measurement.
{"formula": "Ta6PtGa", "space_group": "Pm-3", "property": "optical response and colour of a metal", "method": {"name": "r²SCAN", "program": "dft", "known_error": "In our tests on 21 metals, its reflectance near 633 nm missed the measured one by 4 percentage points in the median, but by 19 to 28 in copper, TiN and AuAl₂, and in an earlier test by 38 in VN."}, "notes": ["The spectrum is that of independent particles, without local fields or spin–orbit coupling. The free electrons' damping isn't calculated, but taken as 0.1 eV. The transitions between bands are smeared by 0.1 eV, and their lifetimes, which would smooth peaks and dips, are left out.", "A reflectance is a flat surface's at normal incidence, and the colour is that of its mirror reflection in daylight. They and ε are means over polarisations. The film is free-standing and has that mean ε, and the sunlight is AM1.5G. The sphere is far smaller than the wavelength, and a value for a range is a mean over photon energy.", "The lowest plasmon is taken as the first energy at which ε₁ rises through zero with an ε₂ under 2, or under 5 if that zero is sharp. The strongest peak of energy loss can lie far higher. Over 8 eV ε₁ often grazes zero, so the plasmon can be many eV wide, and another zero could have counted. Its energy hasn't been tested against measurement."], "structure": {"cell": {"a": 5.163}, "sites": [["Ta", "6f", 0.2483, 0, 0.5], ["Pt", "1a", 0, 0, 0], ["Ga", "1b", 0.5, 0.5, 0.5]], "relaxed_in": "r²SCAN", "starting_structure": "a calculated one, made by putting other elements into a structure from the Materials Project or the Crystallography Open Database and relaxing it with the learned potential PET-OMat"}, "values": {"unscreened_plasma_energy_of_free_electrons_eV": 3.51, "lowest_plasmon_eV": 20.83, "interband_onset_eV": null, "reflectance_percent": {"450 nm": 59, "550 nm": 64, "633 nm": 63, "650 nm": 64}, "permittivity_at_633_nm": {"ε1": -2.6, "ε2": 33}, "interband_ε2": {"0.5 eV": 98, "0.75 eV": 36, "1 eV": 27, "1.25 eV": 43, "1.5 eV": 52, "2 eV": 33, "3 eV": 17, "5 eV": 11}, "plasmonic_quality_−ε1/ε2_at_633_nm": 0.08, "colour_CIELAB": {"L*": 84, "a*": -2, "b*": 5, "C*": 5}, "sunlight_absorbed_by_an_opaque_piece_percent": 37, "daylight_through_a_10_nm_film_percent": 14, "absorption_of_a_small_sphere_in_water_um2_per_um3": {"400 to 700 nm": 12, "700 to 1350 nm": 3.0}, "mean_interband_ε2_from_800_to_2500_nm": 45}, "ground_state": {"method": "r²SCAN", "program": "dft", "energy_above_hull_meV_per_atom": 67, "magnetic_order": "none"}, "notes_on_the_results": {"notes": ["The mean ε₁ first rises through zero at 0.89 eV, but with an ε₂ of 28 that is too damped to count as a plasmon. The lowest zero that is sharp, or has little loss, is the plasmon at 20.83 eV.", "Up to 8 eV, the mean ε₂ of the transitions between bands has local peaks of 52 at 1.5 eV, 12 at 5.1 eV and 10 at 6.9 eV. It is already over 1 at 0.3 eV, the lowest energy that is looked at, so no onset is given. A clear window, in which it stays under 1 just above the plasmon, is looked for only where the plasmon lies under 5 eV.", "Between 0.5 and 5 eV, a small sphere of it in water absorbs with its most prominent peak at 4.43 eV, where its cross-section for each volume is 51 μm² per μm³ and ε is −1.1 + 8.7i. The sphere's plasmon needs ε₁ near −3.5 and a small ε₂."]}, "run_times": {"this_property": ["r²SCAN single point with independent-particle optics (8 atoms, 432 k-points, 133 bands, k·p interpolation between the k-points): 31 s on 4 vCPUs (AMD EPYC)."]}}